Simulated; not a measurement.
{"formula": "Hf2NbRh", "space_group": "P4/mmm", "property": "orbital make-up of the electronic states", "method": {"name": "r²SCAN, with Löwdin's projections of the states", "program": "our DFT code", "known_error": "In our tests on 61 crystals, our DFT code and VASP agreed within 0.05 eV on a centre and 1 point on a share nine times in ten, but another choice of orbitals often changes a share by 10 to 60% of itself, and typically moves a centre by 0.1 eV, or by 0.3 for an early metal's d and 0.7 for a metal's p."}, "notes": ["Our DFT code projects the states on free atoms' orbitals, made orthogonal by Löwdin's method, and our own script averages over energy, so counts and shares are approximate.", "A shell's centre is the mean energy of the middle 80% of its filled states, over all its element's atoms, and its marks are the means around their 10% and 90% points. Its count includes its share of the bonds, so a formally empty shell has one too.", "Energies are from the Fermi level, and states are counted down to −12 eV, or −17 for Hf 5d and Nb 4d. A shell may have gaps between its marks, so its centre is a mean and needn't be a level. Weight in a distant band can pull a mark far out, and the centre too.", "Densities of states are of both spins, and are converged to about 5%, except beside narrow peaks and in dips. Those at the Fermi level are averaged over about 0.1 eV, so beside a steep edge they take in its tail.", "The rest of the states lies in shells that aren't named, such as most elements' outer s, or in no orbital, as between the atoms. Most metals' empty p shells aren't projected on, so their neighbours' counts and shares take in part of that weight.", "These states are calculated without spin–orbit coupling, which would split Hf 5d."], "caution": "The crystal's structure or ground state is in some doubt; see the notes after the results.", "values": {"filled_shells": {"Hf 5d": {"electrons_per_atom": 2.9, "centre_eV": -2.15, "lower_mark_eV": -4.2, "upper_mark_eV": -0.3}, "Nb 4d": {"electrons_per_atom": 4.3, "centre_eV": -1.56, "lower_mark_eV": -3.4, "upper_mark_eV": -0.4}, "Rh 4d": {"electrons_per_atom": 8.3, "centre_eV": -3.11, "lower_mark_eV": -4.3, "upper_mark_eV": -1.5}}, "states_at_the_fermi_level_per_eV_per_atom": 0.87, "mean_states_per_eV_per_atom_in_ranges_from_the_fermi_level": {"−1.5 to 0 eV": 1.02, "−0.3 to 0 eV": 1.0, "0 to 0.3 eV": 0.77, "0 to 1.5 eV": 0.79}, "shares_at_the_fermi_level_percent": {"Hf 5d": 44, "Nb 4d": 29, "Rh 4d": 13, "the rest": 14}, "states_at_the_fermi_level_per_eV_per_atom_of_its_element": {"Hf 5d": 0.76, "Nb 4d": 1.02, "Rh 4d": 0.46}}, "structure": {"cell": {"a": 3.273, "c": 6.895}, "sites": [["Hf", "2g", 0, 0, 0.2645], ["Nb", "1c", 0.5, 0.5, 0], ["Rh", "1d", 0.5, 0.5, 0.5]], "relaxed_in": "r²SCAN", "starting_structure": "a calculated one from the Alexandria database"}, "ground_state": {"method": "r²SCAN", "program": "our DFT code", "energy_above_hull_meV_per_atom": 32, "magnetic_order": "antiferromagnetic", "kind_of_order_is_decided_in_this_method": false}, "notes_on_the_results": {"notes": ["Within 1.5 eV of the Fermi level the density of states, per eV and atom and averaged over about 0.1 eV, is highest (1.21) at −1.45 eV. Within 1.5 eV of the Fermi level it is lowest (0.61) at +0.35 eV.", "The remaining notes are on the crystal's structure and ground state.", "The magnetic order is undecided, since the lowest states are too close to rank with confidence. DFT often gives a metal weak moments that the real one lacks, so this one's may not be real."]}, "run_times": {"this_property": ["Our DFT code, r²SCAN single point with density of states (8 atoms, 320 k-points, 1,960-point k-mesh for the density of states, spin-polarised): 33 s on 16 vCPUs (AMD EPYC)."]}}